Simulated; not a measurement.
{"formula": "Ta2Ir2GaSb", "space_group": "I-42d", "property": "large polarons", "method": {"name": "r²SCAN, by Fröhlich's model and Feynman's solution of it, from the band masses, the Born charges and the vibrations at Γ", "program": "dft", "known_error": "In our tests on six simple semiconductors and halides, the electrons' coupling lay within 20% of the value that follows from measurements in five (listed by Devreese, arXiv:cond-mat/0004497) and was half of it in CuCl (whose measured phonon we took from memory), and holes, edges of d or f bands and compounds of Pb, Bi or Po weren't tested."}, "notes": ["Spin–orbit coupling is left out. Where an edge is made of the levels of Ta or Ir or Sb, other than s levels, it can change that carrier's mass severalfold, and the other values change with the mass.", "Masses are in electron masses, at the polar phonons' energy from each band edge, and α is the Fröhlich coupling. The model leaves out short-range forces, which can trap a carrier whatever its α.", "Here k is in the reciprocal vectors of the cell that is given.", "The remaining notes are on the crystal's structure and ground state.", "In an intermetallic compound, boride, carbide or silicide of a transition metal, the gap in r²SCAN can be too wide as well as too narrow."], "caution": "Some of these results are doubtful; see the notes after them.", "structure": {"cell": {"a": 6.103, "c": 12.18}, "sites": [["Ta", "8c", 0, 0, 0.2446], ["Ir", "8d", 0.247, 0.25, 0.125], ["Ga", "4a", 0, 0, 0], ["Sb", "4b", 0, 0, 0.5]], "relaxed_in": "r²SCAN", "starting_structure": "a calculated one from the Open Quantum Materials Database"}, "values": {"electron_frohlich_coupling": 0.248, "electron_polaron_binding_meV": 6.9, "electron_polaron_mass_m_e": 0.34, "hole_frohlich_coupling": 0.322, "hole_polaron_binding_meV": 9.0, "hole_polaron_mass_m_e": 0.58, "mean_longitudinal_polar_phonon_meV": 28}, "ground_state": {"method": "r²SCAN", "program": "dft", "energy_above_hull_meV_per_atom": 0, "magnetic_order": "none"}, "notes_on_the_results": {"notes": ["ε∞ is 16.89 and ε₀ is 24.9, and 1/ε∞ − 1/ε₀, as a mean over directions, is 0.0191. The longitudinal polar modes that screen most lie at about 27 meV.", "Electrons, at Γ: the conductivity mass is 0.33, and α uses ⟨√m⟩² = 0.34. Summed over the polar modes, α is 0.25, and with a mean phonon of 28 meV the length √(ħ/2mω) is 19.9 Å. The polaron is bound by 6.9 meV, and its mass is 0.34. Another valley at a point near k = (0, 0, 0.96), 0.06 eV further from the gap, is left out.", "Holes, at Γ: the conductivity mass is 0.55, and α uses ⟨√m⟩² = 0.58, over 2 bands. Summed over the polar modes, α is 0.32, and with a mean phonon of 28 meV the length √(ħ/2mω) is 15.3 Å. The polaron is bound by 9.0 meV, and its mass is 0.58. Another valley at a point near k = (0.49, 0.49, 0), 0.07 eV further from the gap, is left out.", "With so narrow a calculated gap, ε∞ and a light band's mass can be far off, and the polarons' values with them."]}, "run_times": {"this_property": ["r²SCAN DFPT Γ-point phonons, permittivity and Born charges with their ground state (12 atoms, 5×5×5 k-mesh, further k-points of its own for the field's response): 98 s on 16 vCPUs (Intel Xeon).", "r²SCAN single point with band energies, 7 runs (12 atoms, 5×5×5 k-mesh): from 15 s (bands at 4 k-points) to 47 s (bands at 49 k-points) on 4 vCPUs (Intel Xeon), summing to 2.8 min.", "Together these used 37 vCPU-minutes."]}}